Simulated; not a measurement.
{"formula": "Tl2PbGe2S6", "space_group": "C2/c", "property": "relaxed structure and formation energy", "method": {"name": "r²SCAN+rVV10", "program": "dft"}, "notes": ["A learned potential took the relaxation's first steps, and DFT finished it. No distortion of lower symmetry was looked for, except any that an order of spins or orbitals brings, so the crystal may be unstable against one.", "The values with spin–orbit coupling rest on a further run, with no atom moved. All the others leave it out. In our tests on four compounds of Pb, formation energies lay 0.12 eV per atom below measured enthalpies on average without the coupling, and 0.03 below with it.", "The hull is built from a list of measured and predicted phases of these elements, in the same method. Most of those were relaxed by a learned potential and then loosely by DFT, which in a few left the potential's cell as it was.", "Without spin–orbit coupling, which lowers free atoms of Tl, Pb, Bi and Po, the cohesive energy is too high.", "A label such as S1 counts that element's sites, in the structure's order.", "Our list of phases has no other structure of this formula, so none was compared.", "The gap in r²SCAN+rVV10 is typically 20 to 30% too narrow, by our tests.", "With spin–orbit coupling a gap in r²SCAN+rVV10 is usually too narrow, so it needn't be nearer the real one than the gap without."], "structure": {"cell": {"a": 9.118, "b": 14.075, "c": 8.931, "beta": 90.67}, "sites": [["Tl", "8f", 0.0996, 0.1379, 0.4632], ["Pb", "4e", 0, 0.4741, 0.25], ["Ge", "8f", 0.1841, 0.3416, 0.9379], ["S", "8f", 0.0503, 0.3701, 0.5501], ["S", "8f", 0.1946, 0.0402, 0.1598], ["S", "8f", 0.2271, 0.1984, 0.8313]], "relaxed_in": "r²SCAN+rVV10", "before_relaxation": {"source": "a guess, made by putting other elements into another crystal's structure, and relaxing or resizing it with learned potentials", "space_group": "C2/c", "cell": {"a": 9.243, "b": 14.385, "c": 9.046, "beta": 90.38}, "sites": [["Tl", "8f", 0.1045, 0.135, 0.4634], ["Pb", "4e", 0, 0.4808, 0.25], ["Ge", "8f", 0.1846, 0.3404, 0.9407], ["S", "8f", 0.0462, 0.3704, 0.5458], ["S", "8f", 0.1963, 0.0442, 0.1586], ["S", "8f", 0.2265, 0.2007, 0.8336]]}}, "values": {"formation_energy_eV_per_atom": -0.521, "energy_above_hull_meV_per_atom": 5, "cohesive_energy_eV_per_atom": 3.65, "band_gap_eV": 2.03, "gap_is_direct": false, "least_direct_gap_eV": 2.1, "density_g_per_cm3": 5.53, "volume_Å3_per_atom": 26.05, "magnetic_order": "none", "formation_energy_with_spin_orbit_eV_per_atom": -0.468, "band_gap_with_spin_orbit_eV": 1.92, "least_direct_gap_with_spin_orbit_eV": 1.98, "dimensions_of_bonding": 3, "is_polar": false, "nearest_neighbours_Å": {"Ge–S": 2.18, "Pb–S": 2.87, "Tl–S": 3.17}, "neighbours": {"Tl": "7 S at 3.17 to 3.62 Å [1 more S at 3.85 Å]", "Pb": "6 S (2 at 2.87, 2 at 3.04 and 2 at 3.08 Å) [2 more S at 3.56 Å]", "Ge": "4 S (2 at 2.18, 1 at 2.27 and 1 at 2.28 Å) [GeS₄ tetrahedron, angles 96 to 115°]", "S1": "1 Ge at 2.18 Å, 2 Pb at 2.87 and 3.08 Å and 2 Tl at 3.20 and 3.39 Å", "S2": "1 Ge at 2.18 Å, 1 Pb at 3.04 Å and 3 Tl (1 at 3.17, 1 at 3.18 and 1 at 3.20 Å)", "S3": "2 Ge at 2.27 and 2.28 Å (84° apart) and 2 Tl at 3.58 and 3.62 Å"}, "shortest_distances_of_other_pairs_Å": {"Ge–Ge": 3.05, "Pb–Ge": 3.51, "Tl–Ge": 3.8}, "lowest_mixture_of_other_formulas": [{"formula": "Tl2Ge2S5", "space_group": "C2/c", "share_of_atoms": 0.409, "formation_energy_eV_per_atom": -0.485, "structure_is_from": "the Materials Project"}, {"formula": "Tl2PbGeS4", "space_group": "P2_1/c", "share_of_atoms": 0.364, "formation_energy_eV_per_atom": -0.559, "structure_is_from": "the Materials Project"}, {"formula": "PbGeS3", "space_group": "P2_1/c", "share_of_atoms": 0.227, "formation_energy_eV_per_atom": -0.545, "structure_is_from": "the Materials Project"}], "energy_above_that_mixture_meV_per_atom": 5}, "notes_on_the_results": {"notes": ["Through its 7 S, Tl shares edges with 4 Tl, 2 Pb and 2 Ge, and corners with 2 Tl, 3 Pb and 5 Ge. Through its 6 S, Pb shares edges with 4 Tl, 2 Pb and 2 Ge, and corners with 6 Tl and 2 Ge. Through its 4 S, Ge shares edges with 2 Tl, 1 Pb and 1 Ge, and corners with 5 Tl and 1 Pb.", "The formation energy is relative to hcp Tl, fcc Pb, diamond Ge and orthorhombic S₈.", "The relaxed crystal is itself among the listed phases, one built by analogy with a form of K₂PbGe₂S₆.", "No moments survive from a start with parallel spins.", "The band gap is indirect, from a point near k = (0.21, 1, −0.3) to a point near k = (0.07, 0, −0.39). The least direct gap lies at a point near k = (0.41, 0, −0.44). Here k is in the reciprocal axes of the conventional cell."], "on_the_method": {"known_error": "On compounds with a large volume per atom in our tests, it missed measured formation enthalpies by 0.06 eV per atom and volumes by 1.7% on average. Its competing phases and elements may have used any of our builds. Put on one zero, their energies agreed within 0.13 meV per atom in nine of ten, but about one magnetic run in fifty ended in another state."}}, "run_times": {"relaxation_and_ground_state": ["The learned potential PET-MAD, first guess at the structure, which DFT may not use (22 atoms): 16 s on 4 vCPUs (AMD EPYC).", "r²SCAN+rVV10 single point (22 atoms, 16 k-points, spin-polarised): 26 s on 16 vCPUs (Intel Xeon).", "r²SCAN+rVV10 single point (22 atoms, 12 k-points): 18 s on 4 vCPUs (Intel Xeon).", "r²SCAN+rVV10 relaxation, 2 runs (22 atoms): 17 s (72 k-points, 2 steps) and 34 s (16 k-points, 8 steps) on 16 vCPUs (Intel Xeon).", "r²SCAN+rVV10 single point with band energies, 3 runs (22 atoms, 16 k-points): from 7 s (bands at 11 k-points) to 24 s (bands at 62 k-points) on 16 vCPUs (Intel Xeon), summing to 45 s.", "r²SCAN+rVV10+SOC single point with band energies, 2 runs (22 atoms, 12 k-points): 20 s (bands at 10 k-points) and 24 s (with a search for the band edges over many further k-points) on 16 vCPUs (Intel Xeon).", "Together these used 47 vCPU-minutes."]}}